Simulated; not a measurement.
{"formula": "LaSc2S4", "space_group": "Cmcm", "property": "electric field gradients and quadrupole couplings", "method": {"name": "r²SCAN", "program": "dft", "known_error": "In our tests on 74 crystals, 83 quadrupole couplings of various elements lay typically 10% from the measured ones, and within 25% four times in five, though small ones can be far off."}, "notes": ["The gradients are for atoms at rest. Vzz is the tensor's principal value of largest size. A coupling is the size of eQVzz/h, for the isotope's tabulated quadrupole moment Q (Stone, IAEA, INDC(NDS)-0833, 2021). A site's number counts its element's sites in the structure's order."], "caution": "Some of these results are doubtful; see the notes after them.", "structure": {"cell": {"a": 3.813, "b": 12.258, "c": 12.746}, "sites": [["La", "4c", 0, 0.1183, 0.25], ["Sc", "8f", 0, 0.3709, 0.0623], ["S", "4a", 0, 0, 0], ["S", "4c", 0, 0.4435, 0.25], ["S", "8f", 0, 0.2684, 0.6141]], "relaxed_in": "r²SCAN", "starting_structure": "a calculated one from the Alexandria database"}, "values": {"sites": {"La": {"Vzz_1e21_V_per_m2": 11.8, "asymmetry": 0.72, "isotope": "139La", "quadrupole_coupling_size_MHz": 58.8, "highest_NQR_line_MHz": 11.9}, "Sc": {"Vzz_1e21_V_per_m2": -0.87, "asymmetry": 0.15, "Vzz_axis": "at 12° to its shortest bond (to S)", "isotope": "45Sc", "quadrupole_coupling_size_MHz": 4.63, "highest_NQR_line_MHz": 0.989}, "S1": {"Vzz_1e21_V_per_m2": -1.23, "asymmetry": 0.13, "isotope": "33S", "quadrupole_coupling_size_MHz": 2.07, "highest_NQR_line_MHz": 1.04}, "S2": {"Vzz_1e21_V_per_m2": -1.86, "asymmetry": 0.23, "isotope": "33S", "quadrupole_coupling_size_MHz": 3.12, "highest_NQR_line_MHz": 1.57}, "S3": {"Vzz_1e21_V_per_m2": -2.18, "asymmetry": 0.19, "isotope": "33S", "quadrupole_coupling_size_MHz": 3.65, "highest_NQR_line_MHz": 1.84}}}, "ground_state": {"method": "r²SCAN", "program": "dft", "energy_above_hull_meV_per_atom": 3, "magnetic_order": "none"}, "notes_on_the_results": {"notes": ["At La, S1, S2 and S3, a coarser mesh of k-points may change the gradient by up to a quarter, or by 0.04 × 10²¹ V/m² where it is small."]}, "run_times": {"this_property": ["r²SCAN single point with electric field gradients, 2 runs (14 atoms): 9 s (324 k-points) and 18 s (640 k-points) on 16 vCPUs (AMD EPYC)."]}}